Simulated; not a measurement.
{"formula": "Sr4Ag3Bi8", "space_group": "P-4m2", "property": "electric field gradients and quadrupole couplings", "method": {"name": "r²SCAN+rVV10", "program": "dft", "known_error": "In our tests on 74 crystals, 83 quadrupole couplings of various elements lay typically 10% from the measured ones, and within 25% four times in five, though small ones can be far off."}, "notes": ["The gradients are for atoms at rest. Vzz is the tensor's principal value of largest size. A coupling is the size of eQVzz/h, for the isotope's tabulated quadrupole moment Q (Stone, IAEA, INDC(NDS)-0833, 2021, and for Bi arXiv:2503.19488). A site's number counts its element's sites in the structure's order. The gradients are calculated with harder PAW data than usual, which can change the gradients at elements other than Bi by about a tenth.", "Spin–orbit coupling is left out, which can move the gradients at and beside Bi. In our tests it moved some heavy elements' by next to nothing, and Bi's in Bi₂Se₃ by over half."], "caution": "Some of these results are doubtful; see the notes after them.", "values": {"sites": {"Sr1": {"Vzz_1e21_V_per_m2": 0.54, "asymmetry": 0.0, "isotope": "87Sr", "quadrupole_coupling_size_MHz": 3.96, "highest_NQR_line_MHz": 0.66}, "Sr2": {"Vzz_1e21_V_per_m2": 1.15, "asymmetry": 0.08, "isotope": "87Sr", "quadrupole_coupling_size_MHz": 8.51, "highest_NQR_line_MHz": 1.42}, "Ag1": {"Vzz_1e21_V_per_m2": 0.9, "asymmetry": 0.0}, "Ag2": {"Vzz_1e21_V_per_m2": 0.7, "asymmetry": 0.0}, "Ag3": {"Vzz_1e21_V_per_m2": 2.47, "asymmetry": 0.0}, "Bi1": {"Vzz_1e21_V_per_m2": -63.6, "asymmetry": 0.06, "Vzz_axis": "along c", "isotope": "209Bi", "quadrupole_coupling_size_MHz": 649, "highest_NQR_line_MHz": 108}, "Bi2": {"Vzz_1e21_V_per_m2": -71.3, "asymmetry": 0.01, "Vzz_axis": "along c", "isotope": "209Bi", "quadrupole_coupling_size_MHz": 728, "highest_NQR_line_MHz": 121}, "Bi3": {"Vzz_1e21_V_per_m2": 55.1, "asymmetry": 0.3, "Vzz_axis": "along c", "isotope": "209Bi", "quadrupole_coupling_size_MHz": 562, "highest_NQR_line_MHz": 93.0}, "Bi4": {"Vzz_1e21_V_per_m2": 43.1, "asymmetry": 0.03, "Vzz_axis": "along c", "isotope": "209Bi", "quadrupole_coupling_size_MHz": 440, "highest_NQR_line_MHz": 73.3}}}, "structure": {"cell": {"a": 4.699, "c": 20.62}, "sites": [["Sr", "2g", 0, 0.5, 0.1237], ["Sr", "2g", 0, 0.5, 0.6138], ["Ag", "1a", 0, 0, 0], ["Ag", "1b", 0.5, 0.5, 0], ["Ag", "1c", 0.5, 0.5, 0.5], ["Bi", "2e", 0, 0, 0.2556], ["Bi", "2f", 0.5, 0.5, 0.2551], ["Bi", "2g", 0, 0.5, 0.4243], ["Bi", "2g", 0, 0.5, 0.9151]], "relaxed_in": "r²SCAN+rVV10", "starting_structure": "a calculated one from the Alexandria database"}, "ground_state": {"method": "r²SCAN+rVV10", "program": "dft", "energy_above_hull_meV_per_atom": 103, "magnetic_order": "none"}, "notes_on_the_results": {"notes": ["At Bi1, a coarser mesh of k-points changes the gradient by 8%.", "At Bi2, a coarser mesh of k-points changes the gradient by 8%.", "By Löwdin's projections, Bi1's p orbital along the axis of Vzz holds 1.30 electrons, and the two across it 0.97 each on average; Bi2's p orbital along the axis of Vzz holds 1.32 electrons, and the two across it 0.97 each on average; Bi3's p orbital along the axis of Vzz holds 1.05 electrons, and the two across it 1.27 each on average. These counts move charge from anions to cations, so they compare only between sites with like neighbours, and to about 0.03 electron. In our tests such counts followed large changes of a gradient, but not always those of about 10%.", "At Sr1, Sr2, Ag1, Ag2 and Ag3, a coarser mesh of k-points may change the gradient by up to a quarter, or by 0.04 × 10²¹ V/m² where it is small."]}, "run_times": {"this_property": ["r²SCAN+rVV10 single point with electric field gradients, 2 runs (15 atoms, 800 eV cutoff): 59 s (392 k-points) and 90 s (256 k-points) on 16 vCPUs.", "r²SCAN+rVV10 single point (15 atoms, 256 k-points): 63 s on 16 vCPUs (Intel Xeon).", "Together these used 57 vCPU-minutes."]}}